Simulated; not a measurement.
{"formula": "NiSi", "space_group": "Pnma", "property": "the elastic constants, and the bulk, shear and Young's moduli", "method": {"name": "small strains, starting from the crystal as relaxed in LDA", "program": "our DFT code", "run_in": "LDA", "as_run": ["Our DFT code strained the relaxed crystal, in LDA."], "in_general": "The cell is strained slightly along each independent direction, its atoms are relaxed, and the elastic constants are read from the stresses, in the ground state's own method and magnetic order. The moduli are Hill's means for a dense polycrystal at 0 K. They say how a perfect crystal gives at first, and nothing of when it yields or breaks. Our DFT code, VASP or ABINIT gives the forces and stresses, and our own scripts fit the constants to them. Outside our DFT code they also relax the atoms, and they correct VASP's stress for its cutoff."}, "notes": ["Our DFT code strained the relaxed crystal, in LDA."], "caution": "Some of these results are doubtful; see the notes after them.", "structure": {"cell": {"a": 5.057, "b": 3.333, "c": 5.466}, "sites": [["Ni", "4c", 0.0092, 0.25, 0.1874], ["Si", "4c", 0.1799, 0.25, 0.5872]], "relaxed_in": "LDA", "starting_structure": "a measured one from the Crystallography Open Database"}, "values": {"bulk_modulus_in_GPa": 195, "shear_modulus_in_GPa": 92, "Young's_modulus_in_GPa": 240}, "notes_on_the_results": {"notes": ["Elastic constants in GPa (atoms relaxed under strains of about 2%, x along a and y in the plane of a and b): C₁₁ = 310, C₁₂ = 189, C₁₃ = 114, C₂₂ = 260, C₂₃ = 171, C₃₃ = 257, C₄₄ = 122, C₅₅ = 150, C₆₆ = 147.", "A polycrystal, by Hill's mean: bulk modulus 195 GPa, shear modulus 92.4 GPa, Young's modulus 240 GPa, Poisson's ratio 0.30. The crystal is so anisotropic that the mean is only a rough guide, since Reuss's and Voigt's bounds put the shear modulus between 77.5 and 107 GPa."]}, "run_times": {"this_calculation": ["Our DFT code, LDA relaxation in a fixed cell for the elastic constants, 6 runs (8 atoms, 3,640 k-points): from 43 s (4 steps) to 3.0 min (5 steps) on 16 vCPUs, summing to 7.9 min."]}}